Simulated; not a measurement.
{"formula": "CeMnGe", "space_group": "P4/nmm", "property": "altermagnetism and spin splitting", "method": {"name": "r²SCAN", "program": "dft", "known_error": "Its classing of a given order agreed with a second analysis for all 137 antiferromagnets in our tests, so it is as sure as the calculated order and structure."}, "notes": ["These values belong to the calculated collinear order, which may well not be the real one, and another order would have others.", "In the calculated order, Mn spins are opposed in all of the Mn–Mn pairs at 2.97 Å and in none at 4.21 Å. In the calculated order, Ce spins are parallel out to 4.21 Å, and opposed in all of the Ce–Ce pairs at 5.86 Å and in none at 5.95 Å. The real crystal's pattern can be another.", "The remaining notes are on the crystal's structure and ground state.", "r²SCAN leaves the 4f electron of trivalent Ce at the Fermi level, which can make an insulator a metal. A partly filled 4f shell has several states in r²SCAN, and a calculation can end in one that is up to 0.1 eV per atom above the lowest.", "r²SCAN can give a metal moments that are too large, or that the real one lacks, and can choose the wrong order.", "r²SCAN's large moments on Mn made several metals' volumes over 5% too large in our tests."], "caution": "The crystal's structure or ground state is in some doubt; see the notes after the results.", "values": {"is_altermagnet": false, "largest_spin_moment_within_a_sphere_μB": 3.8}, "measured": ["Measured: ordered moment 2.3 μB (for Mn, 295 K, neutron powder diffraction).", "Measured: ordered moment 3.15 μB (for Mn, 2 K, neutron powder diffraction)."], "structure": {"origin_choice": 2, "cell": {"a": 4.205, "c": 7.432}, "sites": [["Ce", "2c", 0.25, 0.25, 0.3401], ["Mn", "2a", 0.75, 0.25, 0], ["Ge", "2c", 0.25, 0.25, 0.7895]], "relaxed_in": "r²SCAN", "starting_structure": "a calculated one from the Materials Project"}, "ground_state": {"method": "r²SCAN", "program": "dft", "energy_above_hull_meV_per_atom": 0, "magnetic_order": "antiferromagnetic"}, "notes_on_the_results": {"notes": ["It isn't an altermagnet, since a translation takes one spin's atoms to the other's, which makes the two spins' bands the same at every k-point. None of the orders that were searched is one.", "The remaining notes are on the crystal's structure and ground state.", "In its magnetic order, a distortion strains the crystal by up to 0.7% and shifts atoms by up to 0.03 Å, which is averaged out in the structure that is given."]}}